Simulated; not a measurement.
{"what": "The passage of one He atom from the gas through monolayer 1T-HfS₂ with one S vacancy in the upper face.", "series": ["Gases through monolayer 1T-HfS₂ with one S vacancy in the upper face (the gas changes)", "He through openings in monolayer 1T-HfS₂ (the opening changes)", "He through sheets with one chalcogen vacancy in the upper face (the sheet changes)"], "method": "Plane-wave PAW DFT in VASP 6.6.1, with Gaussian smearing of 0.01 eV, and a correction of the energy for the cell's dipole. Structures, and every value that names no other method, are from r²SCAN+rVV10 on Γ alone, at its own lattice constant. Structures, paths and vibrations are on quicker settings (450 eV, coarser grids and softer datasets), and the values under energies are single points at 500 eV. At each minimum and top the next lower total moment was tried too. So was the next higher, if the free guest and the empty sheet have that much, if moments were opposed, or if the gap for turning a spin was under 1.2 eV. Where a low-lying state had two or more unpaired electrons on separate atoms, one start with those opposed was tried as well. The values of HSE06+D3(BJ), rev-vdW-DF2, RPBE+D3(0) are single points at those structures, from r²SCAN+rVV10's lowest spin state and any of another total within 0.4 eV, and not their own minima or saddles. HSE06's coarse exchange grid moves a helium atom's energy with its place, so each of its values counts from the lone atom at that same place. D3 is added by the library dftd3, with no three-body term. Each value under energies includes the change that r²SCAN+rVV10 gave on a shifted 2×2 k-mesh. The periodic cell is neutral, with one guest, and the sheet free-standing, with no substrate or field. Spin is collinear, with no spin–orbit coupling. Energies are static, with no zero-point or thermal terms, except where they say so.", "search": "The learned potential PET-MAD-S 1.6 proposed the structures. It relaxed the gas from 36 random places and turns within the sheet, each at a fixed height and within 2.3 Å of the defect's middle, and from ten above it. From 4 of the lowest of those in which the gas and the sheet stayed whole, it pulled the gas out to both sides, which gave 4 whole ways through. r²SCAN+rVV10 followed the lowest from end to end, by our own optimiser: each image was relaxed across the path, with a spring to its proposed place, and the saddles of any highest humps were then converged with no spring. A saddle's order was tested only in the gas's own vibrations. Minima were relaxed in r²SCAN+rVV10 with every atom free and the cell fixed. No way was tried on which the gas comes out in pieces or changes atoms with the sheet, and reactions weren't searched for, so a lower route or minimum may exist.", "lab_check": "This kind missed four of its five marks against measurements, in r²SCAN+rVV10, one of them only for want of two rates. The barriers out of bilayer silica's cage for Ar, Kr and Xe are 1% under, 11% over and 22% over those that we infer from release temperatures on Ru (Zhong et al., Adv. Funct. Mater. 29, 1806583), so their rise from Ar to Xe is 57% too steep. Ten wells on graphene are 19% deeper in all than values scaled from graphite's, and neon's twice as deep. Three wells' heights are within 4%. Of twelve measured limits on rates through perfect sheets, ten are met, and for two we have no rate. We found no measured barrier for a known vacancy, boundary or hole, so those are unchecked.", "known_errors": "The search can miss a lower path or minimum. Eight random cases were searched again, harder and from another seed: seven gave the same within 2 meV, and one a top 16% higher. In cells 1.8 times as large, three cases on graphene and h-BN had tops and wells within 7%. The other functionals are at the main one's lattice constant, so part of their spread is strain. In graphene and h-BN, RPBE gains about 0.8 eV for each Å by which the sheet's bonds lengthen in all, which can be most of a low barrier, and rev-vdW-DF2 a third of that. On the chalcogenides that turns the relaxations' noise into up to 0.01 eV, or all of helium's well. ", "definitions": "Energies count from the free, relaxed gas and the empty sheet, unless they say otherwise. The path runs from above the sheet to below it. A height is that of the gas's centre of mass over the sheet's middle plane, as that lies about the opening. A well is a minimum in which the gas is whole, and none of its atoms lies within 1.2 times their covalent radii's sum of one of the sheet's. A minimum that fails that test counts as bonded, but for a noble gas's. The energy that is simply called the well's is that of the lowest before the path's first hump, or where the faces are alike, of any deeper one after its last, whose mirror image would come first. One within the opening is any between the first and last humps, and can lie outside the sheet. The contacts are the shortest, and the tightest for the atoms' covalent radii, and needn't be whole shells. An element's widening is the mean move, away from the gas and within the sheet's plane, of its atom that is nearest to the gas and any up to 0.3 Å further.", "empty_sheet": {"cell": "Hf16S31", "lattice_constant_A": 3.63, "faces_are_alike": false, "widest_straight_channel_radius_to_the_nuclei_A": 2.02, "cell_moment_muB": 0, "gap_between_the_cells_levels_at_Γ_eV": {"r²SCAN+rVV10": 0.17, "HSE06+D3(BJ)": 0.36}, "about": "It was relaxed from the lowest form that an earlier search, in our DFT code, had found from starts near the plain cut. One whose atoms have hopped to other sites could be lower.", "largest_move_as_the_opening_relaxed_A": 0.41}, "free_gas": {"moment_muB": 0}, "energies": {"top_over_the_free_gas_eV": {"r²SCAN+rVV10": 2.27, "HSE06+D3(BJ)": 2.22, "rev-vdW-DF2": 2.22, "RPBE+D3(0)": 2.34}, "well_over_the_free_gas_eV": {"r²SCAN+rVV10": -0.021, "HSE06+D3(BJ)": -0.036, "rev-vdW-DF2": -0.027, "RPBE+D3(0)": -0.04}, "top_over_the_well_eV": {"r²SCAN+rVV10": 2.29, "HSE06+D3(BJ)": 2.25, "rev-vdW-DF2": 2.25, "RPBE+D3(0)": 2.38}}, "agreement": {"top_over_the_free_gas": "The 4 functionals span 0.12 eV (5% of r²SCAN+rVV10's value), and agree on the sign.", "well_over_the_free_gas": "The 4 functionals span 0.019 eV (90% of r²SCAN+rVV10's value), and agree on the sign."}, "the_gas's_vibrations_per_cm": {"about": "Harmonic, with the sheet held still, and negative where imaginary. Those under about 100 are within the noise.", "at_the_top": [694, 700], "along_the_path": -423}, "what_zero_point_energy_would_add_to_the_top_eV": 0.086, "rates": {"about": "Passages a second through one opening, from the gas at 1 bar, by harmonic transition-state theory with no tunnelling: the prefactor times exp(−top/kT). The prefactor has the ideal gas's free energy, and its vibrations and zero-point energy, free and at the top, with the sheet held still and soft or imaginary modes taken as at least 50 cm⁻¹. It counts one saddle, however many alike there are, and assumes that the opening is empty, so it's rough, by a factor of ten or more. A method whose rate would exceed that at which the gas arrives at the channel is left out.", "at_25_C": {"the_gas's_entropy_J_per_mol_K": 126, "log10_of_arrivals_per_s": 9.0, "log10_of_the_prefactor_per_s": 5.9, "log10_of_the_rate_per_s": {"r²SCAN+rVV10": -32.5, "HSE06+D3(BJ)": -31.7, "rev-vdW-DF2": -31.7, "RPBE+D3(0)": -33.7}, "spread_in_decades": 2.0}, "at_400_C": {"the_gas's_entropy_J_per_mol_K": 143, "log10_of_arrivals_per_s": 8.8, "log10_of_the_prefactor_per_s": 6.3, "log10_of_the_rate_per_s": {"r²SCAN+rVV10": -10.7, "HSE06+D3(BJ)": -10.3, "rev-vdW-DF2": -10.3, "RPBE+D3(0)": -11.2}, "spread_in_decades": 0.9}}, "well_before_the_top": {"height_A": 2.93, "from_the_axis_A": 0.01, "closest_contacts_A": ["He to S 3.85", "He to S 3.85", "He to S 3.85", "He to S 3.86", "He to S 3.87", "He to S 3.87", "He to Hf 3.93", "He to Hf 3.94", "He to Hf 3.95"], "bader_charge_e": -0.01, "largest_move_of_a_sheet_atom_A": 0.0, "cell_moment_muB": 0, "gap_between_the_cells_levels_at_Γ_eV": {"r²SCAN+rVV10": 0.17, "HSE06+D3(BJ)": 0.36}}, "top_of_the_path": {"height_A": -1.05, "from_the_axis_A": 0.0, "closest_contacts_A": ["He to S 2.27", "He to S 2.27", "He to S 2.27", "He to Hf 2.56", "He to Hf 2.56", "He to Hf 2.56"], "bader_charge_e": -0.09, "widening_A": {"S": 0.23, "Hf": 0.01}, "largest_move_of_a_sheet_atom_A": 0.27, "cell_moment_muB": 0, "gap_between_the_cells_levels_at_Γ_eV": {"r²SCAN+rVV10": 0.17, "HSE06+D3(BJ)": 0.36}, "energy_of_deforming_the_sheet_alone_eV": 0.44}, "path": {"about": "In r²SCAN+rVV10 on the quicker settings and the coarser mesh, with the smearing's entropy. Here energies count from the first image, in which the gas is already near the sheet, at about -0.01 eV from the free gas. The images include the saddles that were climbed. The others are only roughly relaxed, on springs, and can lie a few per cent over those. Of two humps that mirror each other only one was climbed. ", "images_height_A": [4.45, 3.93, 3.41, 2.89, 2.37, 1.84, 1.32, 0.81, 0.31, -0.19, -0.71, -1.05, -1.75, -2.26, -2.75, -3.25, -3.77, -4.3], "images_eV": [0.0, 0.0, -0.01, -0.01, -0.01, 0.01, 0.08, 0.3, 0.77, 1.45, 2.09, 2.24, 1.64, 0.9, 0.36, 0.1, 0.02, 0.0], "saddles": [{"height_A": -1.05, "eV": 2.24}]}, "structures": {"about": "Cartesian positions in Å, from r²SCAN+rVV10, of the guest and then of 24 of the sheet's atoms about its way.", "cell": [[14.521, 0.0, 0.0], [-7.26, 12.575, 0.0], [0.0, 0.0, 17.0]], "empty": ["Hf -2.09 1.21 -0.25", "S -1.75 -1.01 -1.38", "S -1.82 3.06 1.38", "S -3.78 2.18 -1.57", "Hf 0.00 -2.41 -0.25", "S 1.75 -3.11 1.38", "S 0.00 -4.37 -1.57", "Hf 2.09 1.21 -0.25", "S 3.56 0.04 1.38", "S 1.75 -1.01 -1.38", "Hf 0.00 4.20 0.01", "S 1.82 3.06 1.38", "S 0.00 2.02 -1.38", "S -1.82 5.24 -1.40", "Hf 3.64 -2.10 0.01", "S 3.63 -4.20 -1.40", "S 5.45 -1.04 -1.40", "S 3.78 2.18 -1.57", "S 1.82 5.24 -1.40", "S -3.56 0.04 1.38", "S -5.45 -1.04 -1.40", "Hf -3.64 -2.10 0.01", "S -1.75 -3.11 1.38", "S -3.63 -4.20 -1.40"], "well_before_the_top": ["He -0.01 0.01 2.86", "Hf -2.09 1.21 -0.25", "S -1.75 -1.01 -1.37", "S -1.82 3.07 1.38", "S -3.78 2.18 -1.57", "Hf 0.00 -2.42 -0.26", "S 1.74 -3.11 1.37", "S 0.00 -4.37 -1.57", "Hf 2.09 1.21 -0.25", "S 3.56 0.04 1.38", "S 1.75 -1.01 -1.37", "Hf 0.00 4.20 0.01", "S 1.82 3.07 1.38", "S 0.00 2.03 -1.37", "S -1.82 5.25 -1.40", "Hf 3.64 -2.10 0.01", "S 3.63 -4.20 -1.40", "S 5.45 -1.04 -1.40", "S 3.78 2.18 -1.57", "S 1.82 5.25 -1.40", "S -3.56 0.04 1.38", "S -5.45 -1.04 -1.40", "Hf -3.64 -2.10 0.01", "S -1.74 -3.11 1.37", "S -3.63 -4.20 -1.40"], "top_of_the_path": ["He 0.00 0.00 -1.24", "Hf -2.10 1.21 -0.41", "S -1.95 -1.13 -1.51", "S -1.81 2.99 1.31", "S -3.84 2.22 -1.61", "Hf 0.00 -2.43 -0.42", "S 1.68 -3.07 1.31", "S 0.00 -4.44 -1.61", "Hf 2.10 1.21 -0.42", "S 3.50 0.07 1.31", "S 1.96 -1.13 -1.51", "Hf 0.00 4.23 0.04", "S 1.81 2.99 1.31", "S 0.00 2.26 -1.51", "S -1.84 5.29 -1.35", "Hf 3.67 -2.12 0.04", "S 3.66 -4.24 -1.36", "S 5.50 -1.06 -1.36", "S 3.84 2.22 -1.61", "S 1.84 5.29 -1.36", "S -3.50 0.07 1.31", "S -5.50 -1.06 -1.36", "Hf -3.67 -2.12 0.04", "S -1.68 -3.07 1.31", "S -3.67 -4.24 -1.36"]}, "run_times": ["r²SCAN+rVV10 relaxations of the perfect sheet's unit in VASP, at eight lattice constants (3 atoms): 665 s on 8 vCPUs (AMD EPYC).", "r²SCAN+rVV10 relaxation in VASP, with any trials of other spin states, 5 runs (47 to 48 atoms): 900 to 1,826 s each on 32 vCPUs (AMD EPYC).", "a search for resting places and paths, by the learned potential PET-MAD-S 1.6 (48 atoms): 168 s on 8 vCPUs (Intel Xeon).", "r²SCAN+rVV10 relaxation of one image across its path, in VASP, 18 runs (48 atoms): 166 to 381 s each on 16 vCPUs (AMD EPYC, Intel Xeon).", "r²SCAN+rVV10 search for a saddle in VASP, with the guest's vibrations and any trials of other spin states there (48 atoms): 845 s on 32 vCPUs (AMD EPYC).", "single points in VASP, with any trials of other spin states, by r²SCAN+rVV10, rev-vdW-DF2, RPBE+D3(0), 3 runs (47 to 48 atoms): 3,754 to 4,715 s each on 16 vCPUs (AMD EPYC, Intel Xeon).", "single points in VASP, with any trials of other spin states, by r²SCAN+rVV10, HSE06+D3(BJ), 3 runs (47 to 48 atoms): 2,084 to 2,489 s each on 32 vCPUs (AMD EPYC, Intel Xeon).", "single points in VASP, with any trials of other spin states, by r²SCAN+rVV10, HSE06+D3(BJ), 3 runs (1 atoms): 80 to 362 s each on 8 vCPUs (AMD EPYC, Intel Xeon).", "single points in VASP, with any trials of other spin states, by r²SCAN+rVV10 (47 atoms): 1,711 s on 16 vCPUs (Intel Xeon).", "single points in VASP, with any trials of other spin states, by r²SCAN+rVV10, rev-vdW-DF2, RPBE+D3(0) (1 atoms): 210 s on 8 vCPUs (AMD EPYC).", "single points in VASP, with any trials of other spin states, by r²SCAN+rVV10 (1 atoms): 49 s on 8 vCPUs (AMD EPYC)."]}